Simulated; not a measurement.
{"formula": "Pt3AuZn8", "space_group": "I4/mmm", "property": "Mössbauer parameters", "of": {"nucleus": "197Au"}, "method": {"name": "r²SCAN", "program": "dft", "known_error": "Those of linear gold(I) were 11 to 38% too small, and those of square-planar gold(III) up to 1.9 mm/s off, most of all where the measured one is near zero."}, "notes": ["Spin–orbit coupling is left out, which can move the gradients at and beside Pt and Au. In our tests it moved some heavy elements' by next to nothing, and Bi's in Bi₂Se₃ by over half.", "The line was fitted to shifts from −1.47 to +2.45 mm/s, so one outside that range may be further off."], "structure": {"cell": {"a": 5.915, "c": 11.944}, "sites": [["Pt", "2a", 0, 0, 0], ["Pt", "4d", 0, 0.5, 0.25], ["Au", "2b", 0, 0, 0.5], ["Zn", "16m", 0.244, 0.244, 0.1279]], "relaxed_in": "r²SCAN", "starting_structure": "a calculated one from the Alexandria database"}, "values": {"sites": {"Au": {"isomer_shift_mm_per_s": null, "quadrupole_splitting_mm_per_s": -0.1, "Vzz_1e21_V_per_m2": -0.98, "asymmetry": 0, "Vzz_axis": "along c"}}}, "ground_state": {"method": "r²SCAN", "program": "dft", "energy_above_hull_meV_per_atom": 93, "magnetic_order": "none"}, "notes_on_the_results": {"notes": ["The parameters are for atoms at rest. Velocities are for the γ ray of 77.3 keV. The splitting has the sign of eQVzz, for the ground level's tabulated quadrupole moment Q of +547 mb (Stone, IAEA, INDC(NDS)-0833, 2021).", "At Au the isomer shift comes out as +5.86 mm/s.", "At Au, a coarser mesh of k-points changes the quadrupole splitting by 0.01 mm/s.", "By Löwdin's projections in the DFT code, Au's d orbitals hold 9.81 electrons, and dxy + dx²−y² − (dxz + dyz)/2 − dz² is 0.00, with z along the axis of Vzz. These counts move charge from anions to cations, so they compare only between sites with like neighbours, and to about 0.03 electron. A positive imbalance makes Vzz more positive, but uneven p orbitals, which aren't counted, often outweigh it.", "The isomer shift is against a source in Pt, from the density at the nucleus by a straight line that is fitted to the measured shifts of 12 sites. It misses those by nearly a fifth of their range, so the shift isn't given as a value.", "The remaining notes are on the crystal's structure and ground state.", "The crystal's relaxation began in space group Fmmm with 12 atoms in the primitive cell, and ended within 0.03 Å of the higher symmetry of space group I4/mmm."]}, "run_times": {"this_property": ["r²SCAN single point with electric field gradients (12 atoms, 972 k-points): 3.3 min on 4 vCPUs (Intel Xeon).", "r²SCAN single point with electric field gradients on a coarser k-mesh as a check (12 atoms, 432 k-points): 30 s on 4 vCPUs (Intel Xeon).", "r²SCAN single point (12 atoms, 432 k-points): 26 s on 16 vCPUs (Intel Xeon).", "Together these used 22 vCPU-minutes."]}}